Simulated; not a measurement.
{"material": "amorphous B₆₆C₃₄ at 2.868 g/cm³", "family": "covalent amorphous films", "design": {"base": "B", "second": "C", "second_percent": 34, "third": null, "third_percent": 0, "fourth": null, "fourth_percent": 0, "packing": 104}, "nominal_atomic_percent": {"B": 66.0, "C": 34.0}, "method": "One cell of this glass, which learned potentials quenched from the melt and DFT then relaxed. One cell's values scatter about the glass's. Springs hindered gas molecules from forming while it was hot, and where there is Si they also hinder any O from bonding to C or H. The density is an input. So fast a quench leaves far more dangling bonds than a real film has, and the composition may really crystallise or unmix. VASP then calculated the cells in r²SCAN+rVV10 at one k-point, without spin. A cell counts as relaxed if no force is over 0.15 eV/Å. A learned potential proposes how the ions follow a strain or a field, and directions in which it slides are pinned. That can leave one cell's modulus a fifth too high. The moduli are Voigt's averages, an upper bound. Neighbours are counted within 0.4 Å of the sum of their covalent radii but not across four-membered rings, and their means are over the atoms other than hydrogen. The mean bond length averages each kind of bond's median, and leaves out bonds to hydrogen. The formation energy is from the elements' crystals and molecules, whose runs had their own cutoff and k-meshes, with no correction. The electrons' responses are plain r²SCAN's. The spectrum is of independent electrons on a finer mesh, with the empty bands raised by HSE06's shift. The index is at 633 nm, from ε∞ in a finite field, with that spectrum's dispersion. A defect's absorption can pull a cell's index below √ε∞.", "check_against_measurements": {"summary": "Against measurements on deposited films, at their measured densities, this method's mean error, and its root-mean-square error in a change, were: Young's modulus 15% high and 31% (9 cases, and 4 with no value); index 31% high and 76% (10 cases, and 7 with no value); dielectric constant κ 4% low and 23% (13 cases, and 1 with no value). Over amorphous materials of all sorts, they were 1% high and 2% for 50 bond lengths, and 1% high and 13% for 53 coordination numbers. The index did no better than predicting no change. No formation energy or thermal conductivity was compared.", "properties": {"Young's modulus": {"bar": "missed, with an error in a change of 31%, against a bar of 22% and 143% for predicting no change", "least_change_taken_as_resolved": "37%"}, "dielectric constant κ": {"bar": "missed, with an error in a change of 23%, against a bar of 15% and 40% for predicting no change", "least_change_taken_as_resolved": "27%"}, "mean bond length": {"bar": "missed, with an error in a change of 2.7% among films, against a bar of 2% and 22% for predicting no change", "least_change_taken_as_resolved": "4%"}, "mean coordination number": {"bar": "missed, with an error in a change of 13% (15% among films), against a bar of 10% and 69% for predicting no change", "least_change_taken_as_resolved": "17%"}}, "failed": {"refractive index": "an error in a change of 76%, against a bar of 3.5% and 18% for predicting no change"}}, "atoms_in_the_cell": {"B": 66, "C": 34}, "density_g_per_cm3": 2.868, "youngs_modulus_gpa": 492.817, "mean_coordination": 5.06, "mean_bond_length_angstrom": 1.669, "formation_energy_ev_per_atom": 0.371, "pressure_gpa": 23.022, "bulk_modulus_gpa": 327.577, "shear_modulus_gpa": 197.243, "hse06_gap_between_levels_at_gamma_ev": 0.485, "failures": ["It gave no response to a field. Its ε∞ was very uneven or far too large, as a level in the gap can make it, and is left out."], "structure_from_the_learned_potential": {"cubic_cell_side_angstrom": 8.66, "positions_angstrom": {"B": [[0.41, 5.923, 8.013], [6.212, 8.594, 7.247], [1.371, 5.493, 1.557], [2.615, 7.259, 3.425], [7.032, 1.359, 7.576], [4.674, 8.27, 1.228], [3.181, 6.266, 4.943], [7.202, 8.562, 0.029], [5.516, 2.724, 6.574], [6.271, 5.819, 4.518], [7.731, 3.85, 2.581], [8.258, 5.348, 6.548], [7.993, 5.519, 4.971], [0.507, 4.721, 2.927], [6.557, 3.204, 4.046], [8.409, 1.433, 6.527], [5.292, 6.148, 5.811], [6.351, 1.487, 1.854], [3.605, 5.822, 3.32], [2.889, 6.363, 1.866], [7.033, 6.405, 5.934], [3.993, 7.741, 6.936], [1.835, 2.645, 6.586], [2.746, 3.985, 6.93], [1.823, 1.822, 3.532], [1.124, 6.101, 6.397], [7.437, 2.136, 3.118], [3.563, 5.471, 7.4], [0.176, 1.325, 3.517], [4.653, 1.903, 2.29], [1.451, 7.22, 2.09], [8.555, 8.496, 5.825], [8.334, 3.729, 0.549], [0.805, 7.243, 3.622], [0.987, 1.237, 1.899], [2.931, 0.179, 1.046], [6.456, 5.368, 1.749], [3.644, 2.874, 5.925], [4.214, 1.095, 8.561], [5.331, 6.036, 3.112], [5.254, 4.356, 5.643], [7.236, 6.07, 7.689], [7.96, 3.782, 5.993], [3.983, 3.494, 2.046], [6.878, 3.822, 8.402], [0.451, 8.131, 0.062], [5.454, 0.843, 4.851], [1.582, 8.279, 4.8], [5.188, 2.385, 0.622], [1.027, 0.235, 7.189], [6.244, 4.616, 3.207], [2.453, 2.801, 2.205], [7.174, 8.289, 4.506], [6.461, 7.455, 2.176], [2.509, 4.595, 2.617], [1.961, 3.79, 8.567], [6.974, 0.693, 5.941], [1.616, 3.569, 3.693], [7.848, 2.441, 1.601], [2.891, 4.572, 4.459], [0.076, 6.288, 2.404], [5.83, 1.772, 3.54], [1.67, 7.217, 7.615], [5.913, 7.471, 3.738], [8.524, 1.078, 8.243], [4.933, 3.298, 3.472]], "C": [[5.01, 5.219, 6.964], [1.901, 2.414, 0.717], [7.889, 6.971, 0.146], [3.869, 0.529, 2.288], [5.578, 4.893, 0.619], [4.227, 7.253, 5.505], [1.337, 8.506, 1.305], [6.122, 2.568, 7.976], [6.263, 0.046, 1.265], [2.751, 1.446, 8.556], [0.354, 2.123, 0.61], [3.028, 1.373, 5.857], [5.99, 5.25, 8.019], [0.033, 8.555, 4.151], [4.722, 0.381, 7.298], [0.436, 2.666, 5.844], [3.2, 6.943, 7.995], [3.655, 7.191, 0.724], [7.502, 6.51, 1.519], [4.557, 1.412, 6.151], [4.395, 4.095, 0.703], [0.256, 5.849, 3.913], [0.819, 4.768, 0.282], [2.208, 1.247, 7.177], [2.412, 5.29, 5.977], [1.231, 7.644, 6.142], [6.53, 3.423, 5.585], [3.524, 8.609, 3.62], [3.36, 4.304, 8.41], [0.714, 2.56, 4.415], [4.12, 3.694, 4.733], [4.698, 8.167, 4.448], [2.567, 0.8, 4.516], [7.151, 7.828, 6.25]]}}, "structure_relaxed_by_dft": {"cubic_cell_side_angstrom": 8.66, "positions_angstrom": {"B": [[0.449, 5.959, 8.006], [6.219, 8.549, 7.229], [1.391, 5.512, 1.546], [2.608, 7.277, 3.395], [7.038, 1.31, 7.546], [4.704, 8.343, 1.225], [3.165, 6.282, 4.916], [7.264, 8.545, 8.612], [5.534, 2.582, 6.63], [6.362, 5.988, 4.418], [7.77, 3.865, 2.602], [8.246, 5.383, 6.481], [7.95, 5.529, 4.893], [0.576, 4.74, 2.893], [6.568, 3.271, 4.112], [8.402, 1.4, 6.506], [5.256, 6.14, 5.722], [6.465, 1.489, 2.009], [3.585, 5.799, 3.308], [2.919, 6.432, 1.843], [6.978, 6.375, 5.927], [3.94, 7.752, 6.889], [1.706, 2.746, 6.775], [2.764, 4.009, 6.944], [1.803, 1.819, 3.546], [1.124, 6.132, 6.412], [7.458, 2.189, 3.2], [3.565, 5.542, 7.36], [0.162, 1.318, 3.57], [4.66, 1.978, 2.25], [1.449, 7.224, 2.083], [8.523, 8.483, 5.817], [8.291, 3.764, 0.595], [0.803, 7.228, 3.62], [0.853, 1.17, 1.952], [2.86, 0.195, 1.05], [6.555, 5.263, 1.721], [3.763, 2.899, 6.008], [4.209, 1.133, 8.49], [5.272, 5.988, 3.163], [5.154, 4.159, 5.819], [7.28, 5.931, 7.715], [7.911, 3.787, 6.052], [3.965, 3.6, 2.065], [6.766, 3.717, 8.583], [0.467, 8.111, 0.043], [5.459, 0.886, 4.828], [1.593, 8.283, 4.806], [5.472, 1.751, 0.701], [1.044, 0.254, 7.163], [6.265, 4.645, 3.233], [2.489, 2.75, 2.189], [7.176, 8.149, 4.46], [6.532, 7.629, 2.134], [2.499, 4.559, 2.658], [1.924, 3.783, 8.486], [6.947, 0.684, 5.875], [1.592, 3.559, 3.731], [7.902, 2.436, 1.65], [2.893, 4.574, 4.484], [0.084, 6.3, 2.368], [5.824, 1.843, 3.572], [1.668, 7.239, 7.616], [5.876, 7.488, 3.615], [8.54, 1.074, 8.217], [4.954, 3.346, 3.466]], "C": [[5.024, 5.281, 6.935], [1.928, 2.441, 0.683], [7.85, 6.961, 0.105], [3.829, 0.599, 2.281], [5.571, 4.868, 0.612], [4.227, 7.278, 5.464], [1.288, 8.513, 1.307], [6.109, 2.44, 8.059], [6.323, 0.158, 1.169], [2.773, 1.475, 8.511], [0.385, 2.088, 0.638], [3.091, 1.362, 5.837], [5.979, 5.233, 8.007], [0.027, 8.527, 4.17], [4.708, 0.327, 7.266], [0.402, 2.67, 5.91], [3.197, 6.987, 7.983], [3.668, 7.291, 0.713], [7.468, 6.534, 1.508], [4.565, 1.326, 6.105], [4.285, 4.265, 0.745], [0.294, 5.824, 3.893], [0.794, 4.768, 0.272], [2.214, 1.289, 7.121], [2.418, 5.305, 5.966], [1.216, 7.648, 6.134], [6.509, 3.393, 5.679], [3.516, 8.63, 3.582], [3.327, 4.39, 8.421], [0.712, 2.57, 4.474], [4.105, 3.686, 4.722], [4.71, 8.195, 4.391], [2.573, 0.812, 4.524], [7.103, 7.826, 6.161]]}}, "run_times": ["melt and quenches on learned NEPs in LAMMPS, and an anneal on PET-MAD-S 1.6, 6 runs (100 atoms): 3,199 to 5,003 s each on 4 vCPUs (AMD EPYC, Intel Xeon).", "r²SCAN+rVV10 relaxation in VASP, 6 runs (100 atoms): 205 to 991 s each on 16 vCPUs (AMD EPYC, Intel Xeon).", "r²SCAN response to a field in VASP, 3 runs (100 atoms): 865 to 2,111 s each on 16 vCPUs (AMD EPYC).", "r²SCAN+rVV10 force constants in VASP, 3 runs (100 atoms): 603 to 702 s each on 16 vCPUs (AMD EPYC, Intel Xeon).", "r²SCAN+rVV10 elastic constants in VASP, with no result, 2 runs: 227 to 391 s each on 16 vCPUs (AMD EPYC, Intel Xeon).", "HSE06 levels in VASP, 4 runs (100 atoms): 37 to 80 s each on 16 vCPUs (AMD EPYC, Intel Xeon).", "r²SCAN optical spectrum in VASP, 4 runs (100 atoms): 147 to 172 s each on 16 vCPUs (AMD EPYC).", "r²SCAN response to a field in VASP, with no result: 2,535 s on 16 vCPUs (AMD EPYC).", "r²SCAN+rVV10 elastic constants in VASP, 4 runs (100 atoms): 233 to 1,459 s each on 16 vCPUs (AMD EPYC, Intel Xeon)."]}